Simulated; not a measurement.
{"formula": "NaLaZr2O6", "space_group": "Imm2", "property": "relaxed structure and formation energy", "method": {"name": "r²SCAN", "program": "dft", "known_error": "On oxides and halides in our tests, it missed measured formation enthalpies by 0.07 eV per atom and volumes by 1% on average. Its competing phases and elements may have used any of our builds. Put on one zero, their energies agreed within 0.13 meV per atom in nine of ten, but about one magnetic run in fifty ended in another state."}, "notes": ["A learned potential took the relaxation's first steps, and DFT finished it. No distortion of lower symmetry was looked for, except any that an order of spins or orbitals brings, so the crystal may be unstable against one.", "The hull is built from a list of measured and predicted phases of these elements, in the same method. Most of those were relaxed by a learned potential and then loosely by DFT, which in a few left the potential's cell as it was.", "In our tests the cohesive energies of 22 transition metals missed by 0.4 eV per atom on average, and a compound carries its elements' errors in proportion.", "A label such as O1 counts that element's sites, in the structure's order.", "The formation energy is relative to bcc Na, double hcp La, ω-Zr (lower in r²SCAN than its usual form) and O₂ molecules.", "The relaxed crystal is itself among the listed phases, one from the Materials Project.", "The gap in r²SCAN is typically 20 to 30% too narrow, by our tests."], "structure": {"cell": {"a": 5.807, "b": 8.095, "c": 5.753}, "sites": [["Na", "2a", 0, 0, 0], ["La", "2b", 0, 0.5, 0.0331], ["Zr", "4d", 0, 0.2478, 0.5155], ["O", "2a", 0, 0, 0.4211], ["O", "2b", 0, 0.5, 0.6232], ["O", "8e", 0.2421, 0.3055, 0.2561]], "relaxed_in": "r²SCAN", "before_relaxation": {"source": "a calculated one from the Materials Project", "space_group": "Imm2", "cell": {"a": 5.881, "b": 8.177, "c": 5.795}, "sites": [["Na", "2a", 0, 0, 0], ["La", "2b", 0, 0.5, 0.0319], ["Zr", "4d", 0, 0.2473, 0.5118], ["O", "2a", 0, 0, 0.4144], ["O", "2b", 0, 0.5, 0.623], ["O", "8e", 0.2396, 0.3071, 0.2484]]}}, "values": {"formation_energy_eV_per_atom": -3.452, "energy_above_hull_meV_per_atom": 42, "cohesive_energy_eV_per_atom": 6.8, "band_gap_eV": 4.29, "gap_is_direct": false, "least_direct_gap_eV": 4.36, "density_g_per_cm3": 5.41, "volume_Å3_per_atom": 13.52, "magnetic_order": "none", "dimensions_of_bonding": 3, "is_polar": true, "nearest_neighbours_Å": {"Zr–O": 2.08, "La–O": 2.36, "Na–O": 2.42}, "neighbours": {"Na": "11 O (5 at 2.42 to 2.59 and 6 at 2.99 to 3.20 Å) [1 more O at 3.33 Å]", "La": "7 O (1 at 2.36, 4 at 2.47 and 2 at 2.97 Å) [5 more O at 3.30 to 3.39 Å]", "Zr": "6 O (3 at 2.08, 2 at 2.10 and 1 at 2.13 Å) [ZrO₆ octahedron, angles 84 to 92°]", "O1": "2 Zr at 2.08 Å (150° apart), 1 Na at 2.42 Å and 2 La at 2.97 Å", "O2": "2 Zr at 2.13 Å (146° apart), 1 La at 2.36 Å and 2 Na at 2.99 Å", "O3": "2 Zr at 2.08 and 2.10 Å (155° apart), 1 La at 2.47 Å and 2 Na at 2.59 and 3.20 Å"}, "shortest_distances_of_other_pairs_Å": {"Na–Zr": 3.43, "La–Zr": 3.45, "Na–La": 3.96}, "lowest_mixture_of_other_formulas": [{"formula": "La2Zr2O7", "space_group": "Fd-3m", "share_of_atoms": 0.55, "formation_energy_eV_per_atom": -3.801, "structure_is_from": "the Materials Project"}, {"formula": "Na2ZrO3", "space_group": "C2/c", "share_of_atoms": 0.3, "formation_energy_eV_per_atom": -2.808, "structure_is_from": "the Materials Project"}, {"formula": "ZrO2", "space_group": "P2_1/c", "share_of_atoms": 0.15, "formation_energy_eV_per_atom": -3.742, "structure_is_from": "the Materials Project"}], "energy_above_that_mixture_meV_per_atom": 42}, "notes_on_the_results": {"notes": ["Through its 11 O, Na shares faces with 6 Zr, edges with 6 La and 2 Zr, and corners with 10 Na. Through its 7 O, La shares edges with 6 Na and 6 Zr, and corners with 2 La and 2 Zr. Through its 6 O, Zr shares faces with 3 Na, edges with 1 Na and 3 La, and corners with 1 La and 6 Zr (Zr–O–Zr 146 to 155°).", "Learned potentials relaxed some other structures of this formula and put them higher, and DFT didn't calculate them. The nearest is in space group Fm-3m, and is estimated to lie about 125 meV per atom higher.", "No moments survive from a start with parallel spins.", "The band gap is indirect, from the zone-boundary point k = (0, 1, 0) to Γ. The least direct gap lies at a point near k = (0, 0.28, 0). Here k is in the reciprocal axes of the conventional cell."]}, "run_times": {"relaxation_and_ground_state": ["r²SCAN single point, 2 runs (10 atoms): 10 s (4×4×4 k-mesh, spin-polarised) and 23 s (300 k-points) on 4 vCPUs (Intel Xeon).", "r²SCAN relaxation (10 atoms, 4×4×4 k-mesh, 6 steps): 15 s on 4 vCPUs (Intel Xeon Platinum 8375C).", "r²SCAN single point with band energies, 2 runs (10 atoms, 4×4×4 k-mesh): 11 s (bands at 25 k-points) and 15 s (bands at 92 k-points) on 4 vCPUs (Intel Xeon 6975P-C).", "Together these used 4.9 vCPU-minutes."]}}